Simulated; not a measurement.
{"material": "amorphous SiO₂/largely crystalline HfO₂ with an oxide layer of 50% C and 50% Ca", "family": "dipole layers between amorphous silica and largely crystalline hafnia", "design": {"dopant": "C", "codopant": "Ca", "share": 50}, "added_cations_1e14_per_cm2": {"C": 3.63, "Ca": 3.63}, "method": "Learned potentials made this structure. NEP89 quenched the two films, and PET-MAD relaxed them, and then, with every mass set to 25 u, melted the middle of the stack at 5000 K, held it at 3200 K for 4.5 ps, cooled it to 1400 K in 9 ps and then to 100 K, and relaxed it. r²SCAN at 500 eV (PAW, Γ point, dipole correction) then relaxed it for up to 12 steps, towards 0.12 eV/Å. Atoms tagged 0 stayed where the potentials put them, and those tagged 2 moved as one body. The undoped stacks' and crystalline oxides' values were calculated beforehand in the DFT code, with the same PAW files. A threshold shift is the vacuum step of a blank, which is the same stack with a layer of HfO₂, less this stack's. In trials with C alone, no chain of bonds joined the silica to the hafnia in 12 of 16 cells. The shift of such a cell is that of two separate faces with the oxide between them, and not of a bonded gate stack. About half of the carbon was free CO₂.", "check_against_measurements": "This method missed its check: for six elements, differences between mean shifts were 0.32 V off, where 0.25 was allowed and predicting no change gives 0.44. That supports a large change's direction, and not its size. The other quantities are unchecked. No measured shift was compared for C. No measured shift was compared for Ca.", "limits": "There is no silicon channel, gate metal or fixed charge, and the layer was put at the interface by hand. The potentials have no explicit long-range electrostatics. PET-MAD's energies favour large dipoles more than r²SCAN's do, so it probably exaggerates differences between layers. The slab's free faces can set its gap. The melt's height is fixed by an assumed volume for each oxide, which the added thickness mostly repeats.", "note": "This is one small glass. Its step scatters from glass to glass by 0.6 to 1.2 V, depending on the layer, so only the mean of many is a prediction. A state's shares are as the DFT code divides it among the atoms, and another division would give other shares.", "zero_of_the_shifts": "The blank only adds HfO₂ to HfO₂, which should shift nothing, yet its vacuum step lies 0.26 ± 0.05 V from that of the stack with no layer, for an unknown cause. So the zero of these shifts is unsure by about that much, and those from the blank were mostly more negative than the measured ones.", "threshold_shift_of_all_cells_V": {"mean": -0.777, "standard_error": 0.092, "cells": 124, "mean_from_the_stack_with_no_layer": -0.517}, "r2SCAN": {"vacuum_step_hafnia_less_silica_eV": -0.77, "slab_gap_eV": 4.208, "highest_filled_state_shares": {"O": 0.95, "Si": 0.0, "Hf": 0.05, "Ca": 0.0, "C": 0.0}, "lowest_empty_state_shares": {"O": 0.44, "Si": 0.0, "Hf": 0.56, "Ca": 0.0, "C": 0.0}, "threshold_shift_V": 0.223, "largest_force_left_eV_per_angstrom": 0.482, "dopants": {"C": {"effective_coordination_number": 2.24, "oxygen_bond_angstrom": 1.189, "share_of_its_oxygens_on_Si": 0.0, "share_of_its_oxygens_on_Hf": 0.22}, "Ca": {"effective_coordination_number": 4.58, "oxygen_bond_angstrom": 2.357, "share_of_its_oxygens_on_Si": 0.35, "share_of_its_oxygens_on_Hf": 0.65}}, "Si_O_Si_bridges": 44, "oxygens_on_one_Si": 8, "O_O_bonds": 0}, "structure_from_the_learned_potentials": {"cell_angstrom": [10.5, 10.5, 30.0], "elements": "O O Si Si O O O O O Si O O O Si Si Si O O Si O Si O O Si O Si O Si O O O O O O O Si Si O Si O Si Si Si O O O Si Si O Si O O O O Si O O Si O O O O O O Si O O O O O Si O Hf O O O O Hf Hf Hf O O O O O Hf O Hf O Hf O O O O Hf Hf O O Hf O O O Hf Hf Hf O O O O Hf O O Hf O O Hf Hf O O O O O O O O Hf O Hf O O O O Hf O O O Hf Hf O Hf O O Hf O Ca O C O Ca O Ca C C O O Ca O O O O C O O O", "tags": "01011100010100111110101100111011011000000010000101000001101110110101001122121222111121212111222212121112122211222112112212211112111212212221121211111111111111111111", "positions_angstrom": [[4.548, 9.423, 6.537], [9.71, 3.576, 9.647], [1.286, 8.733, 9.146], [0.724, 0.86, 10.104], [4.422, 0.699, 13.352], [3.873, 1.813, 11.16], [8.358, 1.677, 8.707], [8.595, 7.397, 8.001], [8.01, 4.345, 7.812], [4.442, 5.685, 10.406], [7.079, 8.586, 6.048], [9.724, 0.564, 10.64], [4.397, 6.359, 8.924], [4.321, 5.8, 7.428], [4.271, 6.869, 12.549], [3.66, 9.796, 13.637], [9.024, 8.523, 10.5], [8.134, 3.917, 11.863], [9.424, 4.404, 11.028], [0.946, 1.65, 8.689], [9.369, 7.27, 9.526], [2.76, 8.645, 8.459], [6.024, 1.67, 9.949], [4.054, 2.183, 12.738], [8.089, 6.135, 5.821], [7.242, 4.876, 6.468], [1.555, 7.289, 14.372], [4.549, 2.473, 9.903], [4.182, 8.451, 12.824], [6.336, 0.711, 5.565], [3.22, 6.248, 11.398], [4.676, 4.094, 10.133], [6.229, 2.314, 7.605], [2.986, 5.179, 16.294], [2.618, 2.92, 13.114], [0.662, 1.818, 7.079], [0.393, 9.435, 6.472], [3.767, 2.085, 8.539], [6.037, 2.273, 6.007], [2.039, 2.406, 6.503], [8.977, 3.139, 8.276], [6.831, 1.205, 8.605], [0.662, 0.062, 13.669], [0.237, 0.528, 6.172], [6.647, 10.227, 7.984], [4.456, 2.57, 5.866], [3.451, 2.866, 7.122], [9.075, 9.818, 11.525], [1.895, 8.942, 6.03], [1.125, 2.716, 12.422], [9.952, 2.892, 6.994], [6.951, 3.549, 5.496], [3.434, 4.455, 7.404], [9.718, 8.455, 5.878], [8.378, 7.651, 6.413], [5.533, 6.276, 11.557], [1.402, 1.936, 11.058], [3.227, 8.516, 6.885], [7.647, 10.265, 11.997], [0.244, 4.052, 12.027], [2.136, 10.062, 13.153], [3.613, 6.975, 6.557], [5.39, 3.04, 12.929], [4.332, 6.006, 13.924], [6.135, 9.835, 6.487], [9.126, 5.912, 10.401], [0.512, 7.299, 9.323], [10.085, 9.651, 12.85], [0.296, 9.447, 8.085], [5.799, 5.492, 6.862], [4.357, 5.661, 15.568], [1.446, 9.881, 10.271], [1.413, 0.076, 22.975], [5.247, 8.83, 22.496], [9.255, 6.211, 18.42], [0.044, 0.079, 24.447], [2.004, 8.527, 19.795], [9.25, 1.825, 24.075], [1.412, 7.076, 22.973], [9.25, 8.824, 24.077], [3.889, 0.58, 20.297], [9.604, 0.998, 19.609], [0.996, 6.093, 20.135], [6.731, 8.818, 15.161], [5.293, 7.078, 24.454], [9.118, 7.897, 17.504], [8.104, 0.075, 24.503], [2.531, 4.768, 20.087], [2.524, 1.826, 22.691], [9.47, 5.917, 20.345], [1.236, 3.31, 20.93], [9.252, 4.028, 20.16], [0.045, 7.078, 24.448], [8.104, 3.576, 24.502], [3.997, 8.824, 24.079], [6.661, 7.076, 22.98], [3.243, 1.651, 16.339], [10.497, 5.331, 22.49], [2.288, 10.45, 16.573], [7.772, 1.826, 22.691], [5.251, 7.868, 20.071], [9.082, 8.82, 19.403], [5.397, 8.813, 16.736], [1.412, 3.576, 22.974], [3.857, 9.185, 19.619], [8.104, 7.075, 24.504], [5.293, 0.077, 24.452], [7.773, 5.327, 22.69], [8.612, 0.195, 16.941], [5.455, 1.94, 20.229], [7.775, 8.825, 22.691], [5.293, 3.577, 24.454], [3.996, 5.325, 24.08], [7.106, 8.116, 17.811], [3.872, 3.229, 20.661], [3.997, 1.824, 24.08], [7.002, 8.871, 19.765], [7.593, 6.946, 20.718], [10.498, 8.83, 22.491], [5.246, 5.33, 22.496], [3.415, 8.965, 17.611], [0.044, 3.577, 24.446], [2.852, 3.576, 24.502], [5.584, 9.917, 18.495], [0.677, 3.482, 15.585], [8.994, 2.258, 20.853], [0.784, 10.418, 15.277], [6.662, 0.075, 22.98], [6.792, 0.243, 20.775], [5.245, 2.703, 18.399], [6.898, 3.237, 20.849], [2.852, 0.075, 24.502], [2.28, 1.82, 20.033], [10.497, 1.83, 22.489], [2.526, 8.826, 22.688], [1.299, 0.303, 20.939], [9.249, 5.325, 24.076], [6.661, 3.576, 22.98], [5.246, 1.831, 22.496], [3.877, 3.334, 17.105], [0.284, 6.9, 12.476], [2.851, 7.075, 24.501], [0.411, 9.76, 19.421], [2.524, 5.326, 22.689], [5.798, 5.583, 19.992], [7.182, 6.928, 14.063], [0.908, 7.103, 13.423], [3.776, 5.792, 19.043], [2.13, 6.983, 17.81], [2.354, 3.416, 18.54], [6.599, 4.907, 13.254], [0.536, 4.545, 16.002], [7.512, 7.806, 14.882], [0.484, 8.735, 17.554], [1.665, 0.613, 18.4], [7.165, 1.83, 12.031], [0.32, 1.647, 13.365], [4.883, 6.978, 16.341], [8.897, 2.486, 17.129], [8.65, 7.726, 15.513], [8.769, 1.342, 17.052], [0.339, 5.618, 16.406], [5.252, 4.331, 15.792], [3.806, 9.557, 15.249]]}, "structure_after_r2SCAN": {"cell_angstrom": [10.5, 10.5, 30.0], "elements": "O O Si Si O O O O O Si O O O Si Si Si O O Si O Si O O Si O Si O Si O O O O O O O Si Si O Si O Si Si Si O O O Si Si O Si O O O O Si O O Si O O O O O O Si O O O O O Si O Hf O O O O Hf Hf Hf O O O O O Hf O Hf O Hf O O O O Hf Hf O O Hf O O O Hf Hf Hf O O O O Hf O O Hf O O Hf Hf O O O O O O O O Hf O Hf O O O O Hf O O O Hf Hf O Hf O O Hf O Ca O C O Ca O Ca C C O O Ca O O O O C O O O", "tags": "01011100010100111110101100111011011000000010000101000001101110110101001122121222111121212111222212121112122211222112112212211112111212212221121211111111111111111111", "positions_angstrom": [[4.548, 9.423, 6.537], [9.684, 3.576, 9.654], [1.286, 8.733, 9.146], [0.706, 0.846, 10.085], [4.117, 0.633, 13.426], [3.826, 1.768, 11.173], [8.358, 1.677, 8.707], [8.595, 7.397, 8.001], [8.01, 4.345, 7.812], [4.232, 5.678, 10.387], [7.079, 8.586, 6.048], [9.692, 0.535, 10.537], [4.397, 6.359, 8.924], [4.321, 5.8, 7.428], [3.792, 6.838, 12.506], [3.245, 9.777, 13.615], [8.956, 8.501, 10.407], [8.031, 3.955, 11.815], [9.355, 4.422, 11.015], [0.946, 1.65, 8.689], [9.364, 7.252, 9.488], [2.76, 8.645, 8.459], [6.001, 1.729, 9.934], [3.902, 2.122, 12.77], [8.089, 6.135, 5.821], [7.242, 4.876, 6.468], [0.75, 7.558, 14.486], [4.499, 2.466, 9.927], [3.707, 8.424, 12.775], [6.336, 0.711, 5.565], [2.898, 6.238, 11.211], [4.553, 4.091, 10.173], [6.229, 2.314, 7.605], [2.122, 5.222, 16.175], [2.463, 2.886, 13.111], [0.662, 1.818, 7.079], [0.393, 9.435, 6.472], [3.767, 2.085, 8.539], [6.037, 2.273, 6.007], [2.039, 2.406, 6.503], [8.977, 3.139, 8.276], [6.831, 1.205, 8.605], [0.278, 0.104, 13.554], [0.237, 0.528, 6.172], [6.647, 10.227, 7.984], [4.456, 2.57, 5.866], [3.451, 2.866, 7.122], [8.894, 9.834, 11.338], [1.895, 8.942, 6.03], [0.986, 2.728, 12.383], [9.952, 2.892, 6.994], [6.951, 3.549, 5.496], [3.434, 4.455, 7.404], [9.718, 8.455, 5.878], [8.378, 7.651, 6.413], [5.175, 6.277, 11.646], [1.334, 1.953, 11.036], [3.227, 8.516, 6.885], [7.417, 10.307, 11.616], [0.168, 4.099, 12.007], [1.768, 10.157, 13.089], [3.613, 6.975, 6.557], [5.262, 2.957, 12.978], [3.574, 5.958, 13.842], [6.135, 9.835, 6.487], [9.101, 5.913, 10.362], [0.512, 7.299, 9.323], [9.75, 9.658, 12.737], [0.296, 9.447, 8.085], [5.799, 5.492, 6.862], [3.549, 5.57, 15.471], [1.448, 9.881, 10.267], [0.366, 0.022, 22.771], [4.201, 8.776, 22.292], [9.083, 6.332, 18.16], [-1.002, 0.026, 24.244], [1.192, 8.608, 19.629], [8.203, 1.771, 23.872], [0.365, 7.022, 22.77], [8.203, 8.77, 23.874], [2.97, 0.484, 20.043], [8.655, 1.042, 19.379], [0.303, 6.215, 20.324], [5.999, 8.846, 15.054], [4.246, 7.025, 24.25], [8.459, 7.956, 17.321], [7.058, 0.021, 24.3], [1.796, 4.803, 20.138], [1.478, 1.772, 22.488], [8.81, 5.845, 20.095], [0.312, 3.362, 20.724], [8.31, 4.0, 19.846], [-1.002, 7.024, 24.245], [7.058, 3.522, 24.298], [2.95, 8.77, 23.875], [5.614, 7.022, 22.776], [2.481, 1.512, 16.256], [9.451, 5.278, 22.287], [1.536, 10.314, 16.545], [6.726, 1.772, 22.488], [4.634, 7.732, 20.062], [8.33, 8.884, 19.154], [4.641, 8.662, 16.63], [0.366, 3.522, 22.771], [3.119, 9.027, 19.568], [7.057, 7.021, 24.301], [4.246, 0.024, 24.249], [6.727, 5.273, 22.487], [7.778, 0.03, 16.739], [4.539, 1.837, 20.064], [6.728, 8.771, 22.488], [4.246, 3.524, 24.25], [2.95, 5.271, 23.876], [6.42, 7.963, 17.661], [2.97, 3.14, 20.547], [2.951, 1.77, 23.877], [6.297, 8.789, 19.59], [7.043, 6.822, 20.316], [9.451, 8.776, 22.288], [4.2, 5.276, 22.293], [2.675, 8.804, 17.548], [-1.002, 3.523, 24.243], [1.805, 3.523, 24.298], [4.83, 9.743, 18.395], [-0.054, 3.093, 15.599], [8.005, 2.252, 20.629], [0.168, 10.423, 15.132], [5.615, 0.021, 22.777], [5.89, 0.199, 20.603], [4.31, 2.639, 18.27], [5.935, 3.211, 20.64], [1.806, 0.021, 24.299], [1.389, 1.861, 19.871], [9.451, 1.777, 22.286], [1.479, 8.772, 22.484], [0.343, 0.358, 20.756], [8.202, 5.272, 23.873], [5.614, 3.522, 22.776], [4.199, 1.777, 22.292], [2.955, 3.26, 16.971], [-0.853, 6.652, 13.075], [1.805, 7.022, 24.298], [-0.39, 9.85, 19.22], [1.478, 5.272, 22.486], [5.124, 5.505, 19.65], [6.477, 6.967, 13.982], [-0.059, 7.121, 13.776], [2.938, 5.89, 19.048], [1.195, 6.914, 17.789], [1.531, 3.517, 18.455], [6.379, 4.938, 13.092], [-0.355, 4.21, 15.676], [6.818, 7.881, 14.759], [-0.212, 8.868, 17.309], [0.786, 0.71, 18.215], [7.082, 1.854, 12.05], [0.027, 1.697, 13.209], [4.236, 6.808, 16.255], [7.701, 2.34, 16.612], [7.997, 7.872, 15.312], [7.765, 1.189, 16.702], [-0.716, 5.309, 15.742], [4.344, 4.183, 15.721], [3.211, 9.468, 15.213]]}, "run_times": ["melt and quench of 2 cells with the learned potential PET-MAD, 64 runs (164 atoms): 2,156 to 4,932 s each on 4 vCPUs (AMD EPYC, Intel Xeon).", "r²SCAN relaxation, 125 runs (164 atoms): 141 to 1,114 s each on 16 vCPUs (AMD EPYC, Intel Xeon).", "HSE06 single point, 4 runs (164 atoms): 451 to 696 s each on 16 vCPUs (AMD EPYC)."]}